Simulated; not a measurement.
{"formula": "KLi6BiO6", "space_group": "R-3m", "property": "band gap", "method": {"name": "HSE06, without phonons or spin–orbit coupling, but for the values that name the coupling", "program": "dft", "known_error": "In our tests on 150 semiconductors to which it gave 1 to 4 eV, HSE06 missed the measured gap by 0.3 eV on average, and was up to about 1 eV too narrow in ionic ones."}, "notes": ["The change that spin–orbit coupling makes to the gap is from HSE06 made self-consistent with it.", "Coordinates of k are in the reciprocal axes of the conventional cell."], "values": {"band_gap_eV": 3.25, "gap_type": "indirect", "valence_top_at": "zone-boundary point k = (0.5, 0.5, 0)", "conduction_bottom_at": "Γ", "least_direct_gap_eV": 3.38, "least_direct_gap_at": "Γ", "band_gap_with_spin_orbit_eV": 3.27, "least_direct_gap_with_spin_orbit_eV": 3.42}, "structure": {"cell": {"a": 8.399, "c": 7.287}, "sites": [["K", "3a", 0, 0, 0], ["Li", "18g", 0.3448, 0, 0.5], ["Bi", "3b", 0, 0, 0.5], ["O", "18h", 0.1237, 0.8763, 0.6557]], "relaxed_in": "r²SCAN", "starting_structure": "a measured one from the Crystallography Open Database"}, "ground_state": {"method": "r²SCAN", "program": "dft", "energy_above_hull_meV_per_atom": 0, "band_gap_eV": 2.32, "band_gap_with_spin_orbit_eV": 2.36, "magnetic_order": "none"}, "run_times": {"this_property": ["HSE06 single point with band energies, 2 runs (14 atoms): 10 s (3×3×3 k-mesh, bands at 1 k-point) and 23 s (80 k-points, bands at 2 k-points) on 16 vCPUs (AMD EPYC).", "HSE06+SOC single point with band energies (14 atoms, 3×3×3 k-mesh, bands at 1 k-point): 62 s on 16 vCPUs (AMD EPYC).", "Together these used 25 vCPU-minutes."]}}